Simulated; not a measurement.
{"formula": "Cs2KV2F7", "space_group": "I4/mmm", "property": "relaxed structure and formation energy", "method": {"name": "r²SCAN+U (U = 1 eV on V)", "program": "dft", "known_error": "On oxides and halides with a U in our tests, it missed measured formation enthalpies by 0.03 eV per atom and volumes by 1% on average. Its competing phases and elements may have used any of our builds. Put on one zero, their energies agreed within 0.13 meV per atom in nine of ten, but about one magnetic run in fifty ended in another state."}, "notes": ["A learned potential took the relaxation's first steps, and DFT finished it. No distortion of lower symmetry was looked for, except any that an order of spins or orbitals brings, so the crystal may be unstable against one.", "The hull is built from a list of measured and predicted phases of these elements, in the same method. Most of those were relaxed by a learned potential and then loosely by DFT, which in a few left the potential's cell as it was.", "The energies of the metals with a U, and of O₂, F₂ and Cl₂, each have a shift that is fitted to measured formation enthalpies.", "In our tests on fluorides of Cr and Co, the method favoured the metal's higher valence by about 0.2 eV per metal atom, which bears on the energy above the hull.", "A label such as F1 counts that element's sites, in the structure's order.", "The formation energy is relative to bcc Cs, bcc K, V's fitted energy and F₂'s fitted energy.", "Our list of phases has no other structure of this formula, so none was compared.", "Its gap is called direct or indirect in the zone of the magnetic cell, which is twice as large as the crystal's primitive cell and folds its bands.", "In our tests on five chlorides and bromides, the gap in r²SCAN with a U was up to 1.5 eV too narrow. We have tested no fluoride, whose gap may be several eV too narrow.", "r²SCAN+U can choose the wrong magnetic order, or give one to a crystal that really has none."], "caution": "Some of these results are doubtful; see the notes after them.", "structure": {"cell": {"a": 4.211, "c": 23.027}, "sites": [["Cs", "4e", 0, 0, 0.1843], ["K", "2a", 0, 0, 0], ["V", "4e", 0, 0, 0.4104], ["F", "2b", 0, 0, 0.5], ["F", "4e", 0, 0, 0.3197], ["F", "8g", 0, 0.5, 0.0869]], "relaxed_in": "r²SCAN+U (U = 1 eV on V)", "before_relaxation": {"source": "a calculated one from the Alexandria database", "space_group": "I4/mmm", "cell": {"a": 4.293, "c": 23.403}, "sites": [["Cs", "4e", 0, 0, 0.1841], ["K", "2a", 0, 0, 0], ["V", "4e", 0, 0, 0.41], ["F", "2b", 0, 0, 0.5], ["F", "4e", 0, 0, 0.3188], ["F", "8g", 0, 0.5, 0.0877]]}}, "values": {"formation_energy_eV_per_atom": -3.043, "energy_above_hull_meV_per_atom": 8, "band_gap_eV": 2.84, "gap_is_direct": true, "least_direct_gap_eV": 2.84, "density_g_per_cm3": 4.39, "volume_Å3_per_atom": 17.01, "magnetic_order": "antiferromagnetic", "kind_of_order_is_decided_in_this_method": true, "net_moment_μB_per_formula_unit": 0.0, "dimensions_of_bonding": 3, "is_polar": false, "nearest_neighbours_Å": {"V–F": 2.06, "K–F": 2.91, "Cs–F": 2.98}, "neighbours": {"Cs": "9 F (4 at 2.98, 4 at 3.08 and 1 at 3.12 Å)", "K": "12 F (8 at 2.91 and 4 at 2.98 Å) [KF₁₂ cuboctahedron]", "V": "6 F (1 at 2.06, 1 at 2.09 and 4 at 2.11 Å) [VF₆ octahedron]", "F1": "2 V at 2.06 Å (180° apart) and 4 K at 2.98 Å", "F2": "1 V at 2.09 Å and 5 Cs (4 at 2.98 and 1 at 3.12 Å)", "F3": "2 V at 2.11 Å (177° apart), 2 K at 2.91 Å and 2 Cs at 3.08 Å"}, "shortest_distances_of_other_pairs_Å": {"K–V": 3.62, "Cs–V": 3.69}, "lowest_mixture_of_other_formulas": [{"formula": "Cs2KVF6", "space_group": "Fm-3m", "share_of_atoms": 0.556, "formation_energy_eV_per_atom": -3.199, "structure_is_from": "the Materials Project"}, {"formula": "CsVF3", "space_group": "P6_3/mmc", "share_of_atoms": 0.278, "formation_energy_eV_per_atom": -3.048, "structure_is_by_analogy": true}, {"formula": "KVF3", "space_group": "Pm-3m", "share_of_atoms": 0.139, "formation_energy_eV_per_atom": -3.074, "structure_is_from": "the Materials Project"}, {"formula": "V", "share_of_atoms": 0.028}], "energy_above_that_mixture_meV_per_atom": 8}, "notes_on_the_results": {"notes": ["Through its 6 F, V shares corners with 5 V (V–F–V 177 to 180°). That count leaves out Cs and K.", "The lowest calculated mixture of competing phases rests on the fitted energy of V, with which that metal's compounds are usually off by 0.1 eV for each of its atoms, and seldom by over 0.3. Alloys and other metal-rich compounds of V are left out in r²SCAN+U, and one of them might lower the mixture.", "Occupations of the d shells' natural orbitals, out of 1 for each spin, with U = 1 eV on V: V, majority 1.00, 0.99 × 2, 0.11, 0.10 and minority 0.10, 0.09, 0.04 × 3."]}, "run_times": {"relaxation_and_ground_state": ["The learned potential PET-OMat, first guess at the structure, which DFT may not use (12 atoms): 8 s on 4 vCPUs (AMD EPYC).", "r²SCAN+U single point, 11 runs (spin-polarised): from 5 s (12 atoms, 49 k-points, light settings) to 25 s (24 atoms, 32 k-points, light settings) on 4 vCPUs, summing to 1.8 min.", "r²SCAN+U single point, 3 runs (24 atoms, spin-polarised): from 11 s (36 k-points, light settings) to 31 s (100 k-points) on 16 vCPUs (Intel Xeon), summing to 57 s.", "r²SCAN+U relaxation (12 atoms, 49 k-points, spin-polarised, 6 steps): 24 s on 4 vCPUs (Intel Xeon).", "r²SCAN+U single point (12 atoms, 49 k-points, light settings): 4 s on 4 vCPUs (AMD EPYC).", "r²SCAN+U single point with band energies, 2 runs (24 atoms, 100 k-points, spin-polarised): 33 s (bands at 27 k-points) and 45 s (bands at 49 k-points) on 16 vCPUs (Intel Xeon).", "Together these used 46 vCPU-minutes."]}}